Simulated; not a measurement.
{"step": "Al(CH3CH(CH2)CH3)3F* + TiF3* → Al(CH3CH(CH2)CH3)2F* + Ti(CH3CH(CH2)CH3)F3*", "abbreviations": {"CH3CH(CH2)CH3": "isobutyl, C4H9"}, "face": "γ-TiAl(110)", "about": "Part of a network of reactions for the thermal atomic layer deposition of TiAl on itself. The slab was cut from the crystal at rev-vdW-DF2's lattice (a = 2.808, c = 4.064 Å), and is 8.4 Å thick, with its lowest 57% of atoms held and Al outermost. Its indices are those of the usual four-atom cell, whose a is √2 times that one. In rev-vdW-DF2 it had the lowest surface energy, by only 1 to 3%, of 8 endings of 5 low-index faces that aren't polar, each in its smallest cell, at chemical potentials midway between those of the film's equilibria with its two neighbouring solids. In rev-vdW-DF2's tests of this slab with Cl, CO and an adatom, a finer k-mesh than the energies' moved an energy of adsorption by up to 0.02 eV (1.3%), a wider cell (where the site was the same) by 0.02 eV (1.4%), and more held layers by 0.09 eV (6.0%), where the percentages are of those energies' mean size. The film is taken to be this form of the crystal, though it may grow in another, or be amorphous. The clean slab has no moment in rev-vdW-DF2, but r²SCAN+rVV10 has a magnetic state that is 5 meV an atom lower, which isn't used.", "method": "Plane-wave PAW DFT in our DFT code. rev-vdW-DF2 made the structures and vibrations, from starts that learned potentials proposed, and r²SCAN+rVV10, optB88-vdW and RPBE are single points on those structures. optB88-vdW is close kin to rev-vdW-DF2, so their agreement shows little, and RPBE has no dispersion, so it binds large fragments too weakly. A star marks what is adsorbed. Each fragment is alone in its cell on a clean face, where a film that grows is crowded and rough. Energies are electronic, with no zero-point energy unless they say so. The slab is Al64Ti48, with its lowest 64 atoms held, in a cell of 1.83 nm² by 27.5 Å, with a dipole correction. Its k-mesh is 2×2 shifted for structures and 2×2 shifted for energies, which are extrapolated from a Gaussian smearing of 0.2 eV. Each energy had a search for lower electronic states. rev-vdW-DF2's also tested for a magnet, and the other methods have spin only where it found one. Wavenumbers are with the slab held still, so by the reduced mass the stretch of a bond to one of its atoms is too low, by up to about half where that atom is much the lighter. Reactants and products are each at their lowest found, and apart, from runs that aren't among those timed here. Atoms count as bonded within 1.22 times the sum of their covalent radii plus 0.1 Å, and hollows of different stacking aren't told apart.", "search": "The learned potential PET-MAD began 18 scans and 40 guesses with the bonds half made, and refined the lowest, which it also tried at 24 other places. Another learned potential climbed from 32 copies of the lowest tops. DFT tried 3 of the lowest paths, and a lower one may exist. Moves between sites and conformers are taken to be faster than the step. One calculator jumped between all these structures, which is the likely cause of any warning on its trajectory's energy.", "known_errors": ["Against 15 barriers of small molecules on Ru, Rh, Ir and NiAl, derived from measurements (three are those of functionals that match molecular beams, one of them RPBE), the mean absolute error was 0.41 eV (46% of the mean size) in rev-vdW-DF2, 0.50 (55%) in r²SCAN+rVV10, 0.35 (39%) in optB88-vdW and 0.16 (18%) in RPBE. On average rev-vdW-DF2 put the 7 from the gas 0.56 eV (77%) too low, the 5 splittings on the surface 0.29 eV (31%) too low and the 3 recombinations 0.28 eV (22%) too high. In rev-vdW-DF2, 29 differences between them of over 0.2 eV (0.87 on average) were 58% off, and 86% had the right sign. So rev-vdW-DF2 missed our pass mark (0.2 eV and 25%, with differences under 50% off and 85% right in sign). RPBE met it. Trends between faces are barely tested. No measured case had a halogen, a precursor or a large ligand, or was on Mo or a silicide.", "In all 26 whole reactions that were checked against tabulated enthalpies (of metal halides, carbonyls and RuO₄), all four methods put the way from the gaseous precursor to the film too far uphill, by a mean 1.6 to 1.9 eV a molecule (47% to 57% of the mean size). Their spread doesn't show this error, and how it's shared among the steps is unknown.", "A random 162 steps were searched again on PET-MAD alone, about three times as hard and from another seed. In rev-vdW-DF2 its top was over 0.1 eV lower (about 14% of a typical barrier) in 24, and that much higher in 11. Only 10 of the lower ones were converged saddles that lead to the products, and those were at most 0.5 eV lower.", "As a test of the program alone, VASP made r²SCAN+rVV10 single points on the same structures for 1099 steps of smaller fragments without spin. Its barriers differed from our DFT code's by a mean 0.004 eV (0.6% of their mean size), and by at most 0.03."], "outcome": "The top is a saddle that was converged on DFT's forces, with a negative curvature along its mode. DFT relaxations from its two sides gave the structures before and after it. Those could stop at 0.05 eV/Å, so either may be a shelf and no true minimum.", "top_above_the_reactants_eV": {"rev-vdW-DF2": 0.33, "r²SCAN+rVV10": 0.25, "optB88-vdW": 0.34, "RPBE": 0.55, "range": "0.30 eV, 82% of their mean size (0.09 eV without RPBE)"}, "reaction_energy_eV": {"rev-vdW-DF2": -0.8, "r²SCAN+rVV10": -1.07, "optB88-vdW": -0.62, "RPBE": -0.6, "range": "0.47 eV, 61% of their mean size (0.45 eV without RPBE)", "signs": "agree"}, "rates": {"about": "By transition-state theory, at kT/h over the highest in free energy of the top and the two sides, with no tunnelling, diffusion or count of equivalent paths. Where two fragments meet, a constant is per site, and is to be multiplied by both coverages. The adsorbate's atoms vibrate harmonically on a rigid slab, with imaginary modes and those under 50 cm⁻¹ raised to that, which understates the entropy of what is loosely bound.", "°C": [200, 300, 400], "forward": {"rev-vdW-DF2_zero_point_change_to_the_top_eV": 0.01, "rev-vdW-DF2_prefactor_over_the_top_at_300_°C_per_s": "1.5e+12", "log10_rate_constant_per_s": {"rev-vdW-DF2": [8.5, 9.2, 9.7], "r²SCAN+rVV10": [9.4, 9.9, 10.3], "optB88-vdW": [8.4, 9.1, 9.6], "RPBE": [6.2, 7.2, 8.0], "range": [3.2, 2.7, 2.3], "range_without_RPBE": [1.0, 0.8, 0.7]}}, "backward": {"rev-vdW-DF2_zero_point_change_to_the_top_eV": -0.02, "rev-vdW-DF2_prefactor_over_the_top_at_300_°C_per_s": "9.4e+12", "log10_rate_constant_per_s": {"rev-vdW-DF2": [1.1, 3.2, 4.7], "r²SCAN+rVV10": [-0.9, 1.6, 3.3], "optB88-vdW": [2.8, 4.6, 5.9], "RPBE": [0.8, 3.0, 4.5], "range": [3.7, 3.0, 2.6], "range_without_RPBE": [3.7, 3.0, 2.6]}}}, "in_rev-vdW-DF2": {"apart": {"Al(CH3CH(CH2)CH3)3F*": "C to 1 Al; F to 1 Al", "TiF3*": "Ti to 4 Al and 1 Ti; F to 1 Al (×3)", "Al(CH3CH(CH2)CH3)2F*": "Al to 3 Al and 1 Ti; C to 1 Al; F to 1 Al", "Ti(CH3CH(CH2)CH3)F3*": "Ti to 4 Al and 1 Ti; C to 1 Al; F to 1 Al (×3)"}, "along_the_path": {"before": {"eV_against_the_top_on_the_structures_mesh": -0.21, "parting_Al1–C28_Å": 2.04, "forming_C28–Ti42_Å": 3.82, "bonded": "F to 1 Al (×4); Ti to 4 Al and 1 Ti"}, "top": {"eV_against_the_top_on_the_structures_mesh": 0.0, "parting_Al1–C28_Å": 2.29, "forming_C28–Ti42_Å": 3.41, "bonded": "C to 1 Al; F to 1 Al (×4); Ti to 4 Al and 1 Ti"}, "after": {"eV_against_the_top_on_the_structures_mesh": -0.29, "parting_Al1–C28_Å": 3.84, "forming_C28–Ti42_Å": 2.32, "bonded": "C to 1 Al; F to 1 Al (×4); Ti to 4 Al and 1 Ti"}}, "at_the_top": {"bonds_to_the_slab_Å": {"C28–Al(s)": [2.25], "F41–Al(s)": [1.87], "Ti42–Ti(s)": [2.59], "Ti42–Al(s)": [2.78, 2.83, 2.84, 3.01], "F43–Al(s)": [1.87], "F44–Al(s)": [1.91], "F45–Al(s)": [1.87]}, "own_bonds_Å": {"Al1–C2": 1.99, "C2–C5": 1.54, "C5–C7": 1.53, "C5–C11": 1.53, "Al1–C15": 1.99, "C15–C18": 1.54, "C18–C20": 1.53, "C18–C24": 1.53, "Al1–C28": 2.29, "C28–C31": 1.53, "C31–C33": 1.53, "C31–C37": 1.53, "Al1–F41": 1.82, "Ti42–F43": 2.01, "Ti42–F44": 1.99, "Ti42–F45": 1.99}, "bader_charge_e": -2.36, "bader_charges_e": {"Al1": 2.29, "C2": -0.67, "C5": 0.09, "C7": 0.02, "C11": 0.02, "C15": -0.67, "C18": 0.09, "C20": 0.03, "C24": 0.01, "C28": -0.81, "C31": 0.1, "C33": 0.02, "C37": 0.01, "F41": -0.97, "Ti42": 1.12, "F43": -0.86, "F44": -0.85, "F45": -0.85}, "work_function_eV": {"clean": 4.27, "with_it": 4.1}, "d_band_centre_of_the_bonded_atoms_when_clean_eV": 1.13, "largest_move_of_a_slab_atom_Å": 0.29, "wavenumbers_cm-1": "311i 30 44 46 59 61 64 72 81 83 95 103 108 121 127 132 139 151 156 162 182 193 195 201 208 220 232 238 248 269 271 271 278 284 295 319 336 339 365 367 371 385 411 426 430 456 463 493 508 547 611 616 652 658 787 790 792 866 882 893 894 904 940 941 944 946 947 948 1003 1005 1016 1020 1084 1141 1158 1159 1168 1170 1174 1187 1192 1239 1296 1300 1302 1318 1322 1340 1344 1348 1349 1363 1365 1373 1386 1394 1424 1426 1432 1433 1435 1439 1446 1447 1449 1451 1453 1454 2680 2835 2867 2869 2897 2901 2908 2923 2927 2929 2932 2933 2938 2949 2963 2963 2981 2989 2991 2993 2994 2995 2998 2999 3017 3019 3072", "structure_Å": "Al1 0.00 0.00 3.48; C2 0.88 -1.08 4.89; H3 0.12 -1.20 5.68; H4 1.67 -0.46 5.36; C5 1.48 -2.47 4.59; H6 1.91 -2.87 5.53; C7 2.62 -2.40 3.57; H8 3.05 -3.39 3.37; H9 3.44 -1.74 3.91; H10 2.27 -2.00 2.60; C11 0.41 -3.48 4.13; H12 -0.41 -3.54 4.87; H13 -0.03 -3.19 3.16; H14 0.84 -4.48 4.02; C15 -1.68 1.03 3.68; H16 -1.94 1.34 2.64; H17 -1.49 1.99 4.20; C18 -2.92 0.36 4.31; H19 -3.80 1.00 4.12; C20 -2.77 0.24 5.83; H21 -2.60 1.23 6.29; H22 -1.92 -0.40 6.11; H23 -3.68 -0.19 6.29; C24 -3.20 -1.01 3.70; H25 -2.38 -1.73 3.90; H26 -4.13 -1.45 4.10; H27 -3.32 -0.95 2.60; C28 1.43 1.40 2.38; H29 0.41 1.70 2.13; H30 1.80 0.41 2.08; C31 2.26 2.24 3.35; H32 2.62 3.18 2.86; C33 3.57 1.52 3.70; H34 3.36 0.59 4.25; H35 4.21 2.16 4.34; H36 4.14 1.28 2.80; C37 1.51 2.70 4.61; H38 2.14 3.38 5.21; H39 1.25 1.85 5.25; H40 0.59 3.24 4.35; F41 -0.29 -1.05 2.01; Ti42 1.91 4.64 1.39; F43 3.83 4.97 1.88; F44 0.08 4.05 1.91; F45 1.71 6.56 1.85; Al(s) 1.83 1.87 0.21; Al(s) -0.46 -1.18 0.15; Ti(s) 1.93 4.47 -1.19; Al(s) 4.33 5.36 0.12; Al(s) -0.44 3.68 0.11; Al(s) 2.01 7.09 0.08"}}, "notes": ["Whatever has over nine atoms other than H is in a wider cell than the rest. Each energy is taken against its own cell's clean slab."], "doubts": ["Some of these results are doubtful; see the notes after them."], "notes_on_the_results": {"doubts": ["TiF3* has a moment, but r²SCAN+rVV10 would make the whole slab a magnet. So that method ran without spin, and its energy includes rev-vdW-DF2's change with spin, of -0.01 eV.", "TiF3* has a moment in RPBE that differs from rev-vdW-DF2's by over 2 μB, so that energy may include the slab's own magnetism."]}, "run_times": ["a search for a fragment's poses with the learned potential PET-MAD (153 atoms): 2,115 s on 16 vCPUs (AMD EPYC).", "a search for a step's saddles with the learned potential PET-MAD (157 atoms): 5,362 s on 16 vCPUs (AMD EPYC).", "rev-vdW-DF2 search for a saddle and its ends in our DFT code, with the learned potential PET-MAD choosing the steps, 2 runs (157 atoms): 3,829 to 5,838 s each on 16 vCPUs (Intel Xeon).", "rev-vdW-DF2 relaxation of a slab in our DFT code (112 atoms): 58 s on 16 vCPUs (AMD EPYC).", "rev-vdW-DF2 single point on a slab in our DFT code, with a search for lower electronic states, 3 runs (112 to 157 atoms): 32 to 830 s each on 16 vCPUs (AMD EPYC, Intel Xeon).", "r²SCAN+rVV10 single point on a slab in our DFT code, with a search for lower electronic states, 2 runs (112 to 157 atoms): 96 to 213 s each on 16 vCPUs (AMD EPYC).", "optB88-vdW single point on a slab in our DFT code, with a search for lower electronic states, 2 runs (112 to 157 atoms): 53 to 112 s each on 16 vCPUs (AMD EPYC, Intel Xeon).", "RPBE single point on a slab in our DFT code, with a search for lower electronic states, 2 runs (112 to 157 atoms): 35 to 77 s each on 16 vCPUs (AMD EPYC).", "searches for saddles and their ends with a learned potential, and not DFT (157 atoms): 48 s on one shared H100.", "rev-vdW-DF2 force constants of an adsorbate by finite differences in our DFT code, 8 runs (157 atoms): 636 to 4,773 s each on 16 vCPUs (AMD EPYC, Intel Xeon)."]}